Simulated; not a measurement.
{"formula": "RbKMg2P2", "space_group": "P4mm", "property": "orbital make-up of the electronic states", "method": {"name": "r²SCAN+rVV10, with Löwdin's projections of the states", "program": "our DFT code", "known_error": "In our tests on 61 crystals, our DFT code and VASP agreed within 0.05 eV on a centre and 1 point on a share nine times in ten, but another choice of orbitals often changes a share by 10 to 60% of itself, and typically moves a centre by 0.1 eV, or by 0.3 for an early metal's d and 0.7 for a metal's p."}, "notes": ["Our DFT code projects the states on free atoms' orbitals, made orthogonal by Löwdin's method, and our own script averages over energy, so counts and shares are approximate.", "A shell's centre is the mean energy of the middle 80% of its filled states, over all its element's atoms, and its marks are the means around their 10% and 90% points. Its count includes its share of the bonds, so a formally empty shell has one too.", "Energies are from the valence-band top, and states are counted down to −17 eV. A shell may have gaps between its marks, so its centre is a mean and needn't be a level. Weight in a distant band can pull a mark far out, and the centre too.", "The shares of the highest filled and the lowest empty state are means over any states that are degenerate with them. Those within 0.3 eV can differ, since a flatter band nearby can outweigh that state.", "These states are calculated without spin–orbit coupling, which would split Rb 4p.", "The remaining notes are on the crystal's structure and ground state.", "The gap in r²SCAN+rVV10 is typically 20 to 30% too narrow, by our tests."], "caution": "Some of these results are doubtful; see the notes after them.", "values": {"filled_shells": {"Rb 4p": {"electrons_per_atom": 6.0, "centre_eV": -11.59, "lower_mark_eV": -11.7, "upper_mark_eV": -11.4}, "K 3p": {"electrons_per_atom": 6.0, "centre_eV": -14.51, "lower_mark_eV": -14.5, "upper_mark_eV": -14.5}, "P 3p": {"electrons_per_atom": 5.0, "centre_eV": -1.32, "lower_mark_eV": -2.9, "upper_mark_eV": -0.3}}, "shares_within_0.3_eV_of_the_valence_band_top_percent": {"P 3p": 94, "the rest": 6}, "shares_within_0.3_eV_of_the_conduction_band_bottom_percent": {"P 3p": 4, "the rest": 96}, "shares_of_the_highest_filled_state_percent": {"P 3p": 97, "the rest": 3}, "shares_of_the_lowest_empty_state_percent": {"the rest": 100}}, "structure": {"cell": {"a": 4.455, "c": 7.712}, "sites": [["Rb", "1a", 0, 0, 0], ["K", "1b", 0.5, 0.5, 0.2793], ["Mg", "2c", 0.5, 0, 0.6329], ["P", "1a", 0, 0, 0.4517], ["P", "1b", 0.5, 0.5, 0.8128]], "relaxed_in": "r²SCAN+rVV10", "starting_structure": "a calculated one from the Open Quantum Materials Database"}, "ground_state": {"method": "r²SCAN+rVV10", "program": "our DFT code", "energy_above_hull_meV_per_atom": 4, "magnetic_order": "none"}, "notes_on_the_results": {"notes": ["The highest energy at which Rb 4p holds most of the states is −11.44 eV, and the next band begins 1.65 eV above that. The highest energy at which K 3p holds most of the states is −14.44 eV, and the next band begins 2.65 eV above that.", "The rest of the states lies in shells that aren't named, such as most elements' outer s, or in no orbital, as between the atoms. At the conduction-band bottom it is so large that the named shells are a poor description. Most metals' empty p shells aren't projected on, so their neighbours' counts and shares take in part of that weight."]}, "run_times": {"this_property": ["Our DFT code, r²SCAN+rVV10 single point with density of states (6 atoms, 144 k-points, 1,352-point k-mesh for the density of states): 10 s on 16 vCPUs (Intel Xeon)."]}}